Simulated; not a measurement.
{"formula": "Sc2HfInC", "space_group": "P4/mmm", "property": "plasma frequency and Fermi velocity", "method": {"name": "r²SCAN", "program": "The DFT code and BoltzTraP2 26.3.1", "known_error": "In our tests on 28 metals, its plasma frequencies missed the measured ones by 13% in the median and were mostly too high, most of all in the magnets Fe and FeSn, at 1.7 and 2.6 times the measured."}, "notes": ["BoltzTraP2 interpolated the bands from 210 irreducible k-points. The sums over the Fermi surface are at 300 K, without spin–orbit coupling. The plasma frequency is Drude's, unscreened. All electrons are taken to have one mean free path λ, which isn't calculated. Correlations that make electrons heavier are left out."], "values": {"plasma_frequency_eV": 3.13, "rms_fermi_velocity_1e5_m_per_s": 4.23, "resistivity_times_mean_free_path_1e-16_ohm_m2": 21.3, "lowest_plasma_frequency_eV": 2.98, "highest_plasma_frequency_eV": 3.42, "resistivity_times_mean_free_path_along_best_axis_1e-16_ohm_m2": 17.9, "resistivity_times_mean_free_path_along_worst_axis_1e-16_ohm_m2": 23.5}, "structure": {"cell": {"a": 4.523, "c": 4.511}, "sites": [["Sc", "2e", 0, 0.5, 0.5], ["Hf", "1a", 0, 0, 0], ["In", "1c", 0.5, 0.5, 0], ["C", "1b", 0, 0, 0.5]], "relaxed_in": "r²SCAN", "starting_structure": "a calculated one from the Alexandria database"}, "ground_state": {"method": "r²SCAN", "program": "dft", "energy_above_hull_meV_per_atom": 25, "magnetic_order": "none"}, "notes_on_the_results": {"notes": ["The plasma frequency is 2.98 eV in the ab plane and 3.42 along c, with a root mean square of 3.13. On their own k-mesh, these sums have 0.39 states per eV and atom at the Fermi level.", "The resistivity times λ is 23.5 × 10⁻¹⁶ Ω m² in the ab plane and 17.9 along c, with a harmonic mean of 21.3."]}, "run_times": {"this_property": ["r²SCAN single point with band energies, 3 runs (5 atoms, 432 k-points): from 11 s (bands at 90 k-points) to 20 s (bands at 320 k-points) on 4 vCPUs (AMD EPYC), summing to 46 s.", "BoltzTraP2, band interpolation and Boltzmann transport, 2 runs (5 atoms, 2 bands): 3 s (90 irreducible k-points) and 3 s (210 irreducible k-points) on 4 vCPUs (Intel Xeon).", "Together these used 3.5 vCPU-minutes."]}}